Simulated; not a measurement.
{"material": "amorphous Hf₄₆La₂₃Ti₂₂Si₉ oxide", "family": "amorphous high-κ oxides", "design": {"base": "Hf", "second": "Ti", "second_percent": 22, "third": "Si", "third_percent": 9, "fourth": "La", "fourth_percent": 23, "nitrogen": 0}, "nominal_atomic_percent": {"Hf": 15.94, "La": 7.97, "O": 65.34, "Si": 3.12, "Ti": 7.63}, "method": "The learned potential PET-MAD-S 1.6 cooled 6 melts of about 100 atoms (starting temperature 4000 to 4400 K) at 87 to 98 K/ps, with its pressure corrected to DFT's, to 45% of their starting temperature, and then to 300 K in a few ps. r²SCAN+rVV10 then relaxed each glass's atoms and volume at 0 K. Springs kept the hot anions from pairing. So fast a quench leaves more disorder than a real glass has, and the composition may really crystallise or unmix. VASP then calculated the cells in r²SCAN+rVV10 at one k-point, without spin. A cell counts as relaxed if no force is over 0.15 eV/Å. A learned potential proposes how the ions follow a strain or a field, and directions in which it slides are pinned. That can leave one cell's modulus a fifth too high. The moduli are Voigt's averages, an upper bound. Neighbours are counted within 1.32 times the cation's usual distance to its three nearest anions, and their means are over the cations. The mean bond length averages each kind of bond's median. The formation energy is from the elements' crystals and molecules, whose runs had their own cutoff and k-meshes, with no correction. The electrons' responses are plain r²SCAN's. The spectrum is of independent electrons on a finer mesh, with the empty bands raised by HSE06's shift. Tauc's line is fitted where α is 30,000 to 200,000 per cm, and no gap is given where it ends well below the cells' lowest transitions. The index is at 633 nm, from ε∞ in a finite field, with that spectrum's dispersion.", "check_against_measurements": {"summary": "Against measurements on dense films and bulk glasses of oxides and oxynitrides, this method's mean error, and its root-mean-square error in a change, were: density 1% low and 5% (45 cases); Young's modulus 18% low and 21% (29 cases); index 1% high and 3% (34 cases); dielectric constant κ 3% low and 37% (76 cases); Tauc gap 13% low and 23% (31 cases, and 1 with no value). Over amorphous materials of all sorts, they were 1% high and 2% for 50 bond lengths, and 1% high and 13% for 53 coordination numbers. No formation energy or thermal conductivity was compared.", "properties": {"density": {"bar": "met", "least_change_taken_as_resolved": "12%"}, "Young's modulus": {"bar": "missed, with an error in a change of 21% (23% among films), against a bar of 11% and 64% for predicting no change", "least_change_taken_as_resolved": "26%"}, "refractive index": {"bar": "missed, with an error in a change of 4.1% among films, against a bar of 3.5% and 19% for predicting no change", "least_change_taken_as_resolved": "7%"}, "dielectric constant κ": {"bar": "missed, with an error in a change of 37% (45% among films), against a bar of 15% and 90% for predicting no change", "least_change_taken_as_resolved": "57%"}, "Tauc gap": {"bar": "missed, with an error in a change of 23%, against a bar of 9% and 39% for predicting no change", "least_change_taken_as_resolved": "26%"}, "mean bond length": {"bar": "missed, with an error in a change of 2.7% among films, against a bar of 2% and 22% for predicting no change", "least_change_taken_as_resolved": "4%"}, "mean coordination number": {"bar": "missed, with an error in a change of 13% (15% among films), against a bar of 10% and 69% for predicting no change", "least_change_taken_as_resolved": "17%"}}}, "density_g_per_cm3": {"mean": 7.033, "standard_error": 0.089, "cells": 6}, "youngs_modulus_gpa": {"mean": 122.831, "standard_error": 6.55, "cells": 5}, "refractive_index": {"mean": 2.109, "standard_error": 0.018, "cells": 4}, "static_dielectric_constant": {"mean": 22.829, "standard_error": 1.275, "cells": 4}, "tauc_gap_ev": {"mean": 4.444, "standard_error": 0.142, "cells": 4}, "mean_coordination": {"mean": 6.33, "standard_error": 0.066, "cells": 6}, "mean_bond_length_angstrom": {"mean": 2.165, "standard_error": 0.007, "cells": 6}, "formation_energy_ev_per_atom": {"mean": -3.604, "standard_error": 0.006, "cells": 6}, "reuss_lower_bound_on_youngs_modulus_gpa": 113.434, "neighbours": {"Hf": {"O": {"number": 6.458, "median_distance_angstrom": 2.102}}, "La": {"O": {"number": 7.833, "median_distance_angstrom": 2.543}}, "O": {"Hf": {"number": 1.574, "median_distance_angstrom": 2.102}, "La": {"number": 0.954, "median_distance_angstrom": 2.543}, "Si": {"number": 0.201, "median_distance_angstrom": 1.633}, "Ti": {"number": 0.629, "median_distance_angstrom": 1.918}}, "Si": {"O": {"number": 4.158, "median_distance_angstrom": 1.633}}, "Ti": {"O": {"number": 5.391, "median_distance_angstrom": 1.918}}}, "spectrum": {"note": "Near and below the gap it includes the defect states that so fast a quench leaves.", "photon_energy_ev": [3.4, 3.9, 4.4, 4.9, 5.4, 5.9, 6.4, 6.9, 7.4], "epsilon_2": [0.0, 0.0, 0.021, 0.297, 1.138, 2.07, 2.516, 3.233, 4.055]}, "notes_on_the_results": {"remarks": ["Cell 6 gave no elastic constants. They came out unstable, which this method's noise can cause.", "HSE06's highest filled and lowest empty levels at Γ, which may be a defect's, lie 4.63, 4.54, 4.25, 4.08 eV apart in the cells. It puts the six levels on each side of the gap 1.22 eV further apart, on average, than r²SCAN does.", "Tauc's line is fitted to the cells' mean r²SCAN spectrum of independent electrons, raised by that much, where α is 30,000 to 200,000 cm⁻¹. α first reaches 10,000 cm⁻¹ at 4.65 eV and 100,000 cm⁻¹ at 5.30 eV.", "The cells' own indices are 2.082, 2.103, 2.089, 2.161, and those cells' mean density is 7.089 g/cm³."]}, "run_times": ["melt and quench on the learned potential PET-MAD-S 1.6 (with VASP's single points, to correct its pressure), 6 runs (98 to 101 atoms): 4,078 to 7,613 s each on 4 vCPUs (Intel Xeon).", "r²SCAN+rVV10 relaxation in VASP, 6 runs (98 to 101 atoms): 427 to 2,253 s each on 16 vCPUs (AMD EPYC, Intel Xeon).", "r²SCAN response to a field in VASP, 4 runs (98 to 101 atoms): 2,271 to 4,184 s each on 16 vCPUs (AMD EPYC).", "r²SCAN+rVV10 force constants in VASP, 4 runs (98 to 101 atoms): 829 to 1,190 s each on 16 vCPUs (AMD EPYC, Intel Xeon).", "r²SCAN+rVV10 elastic constants in VASP, 5 runs (98 to 101 atoms): 1,221 to 2,006 s each on 16 vCPUs (AMD EPYC).", "HSE06 levels in VASP, 4 runs (98 to 101 atoms): 252 to 451 s each on 16 vCPUs (AMD EPYC, Intel Xeon).", "r²SCAN optical spectrum in VASP, 4 runs (98 to 101 atoms): 776 to 1,208 s each on 16 vCPUs (AMD EPYC, Intel Xeon).", "r²SCAN response to a field in VASP (again, by damped steps, as the Born charges had missed their sum rule) (101 atoms): 4,180 s on 16 vCPUs (AMD EPYC).", "r²SCAN+rVV10 elastic constants in VASP, with no result: 1,713 s on 16 vCPUs (AMD EPYC)."]}